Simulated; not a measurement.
{"formula": "TlScCr2O8", "space_group": "P-3m1", "property": "effective masses", "method": {"name": "r²SCAN without spin–orbit coupling or phonons, as the bare bands' conductivity masses, averaged over each edge's carriers at 300 K", "program": "The DFT code and BoltzTraP2 26.3.1", "known_error": "In our tests against HSE06 with spin–orbit coupling, r²SCAN's mean masses were 8% off for the electrons of 12 semiconductors and 13% off for the holes of nine, which were mostly too light."}, "notes": ["A carrier's mass is the harmonic mean over directions.", "The distance to the next band is the least at one k-point, among the states within 0.1 eV of the edge.", "Spin–orbit coupling on its heavy atoms can change the masses markedly.", "The remaining notes are on the crystal's structure and ground state.", "In a chromate or an alkali metal's vanadate, the gap in r²SCAN can be too wide, as four were by 15 to 23% in our tests."], "caution": "Some of these results are doubtful; see the notes after them.", "values": {"electron_mass_mₑ": 2.0, "electron_masses_by_direction_mₑ": {"in the ab plane": 1.4, "along c": 25}, "electron_density_of_states_mass_mₑ": 5.9, "effective_density_of_conduction_states_at_300_K_per_cm3": 3.6e+20, "conduction_bottom_at": "A", "distance_to_the_next_conduction_band_eV": 0.0, "hole_mass_mₑ": 2.9, "hole_masses_by_direction_mₑ": {"in the ab plane": 2.0, "along c": 27}, "hole_density_of_states_mass_mₑ": 4.9, "effective_density_of_valence_states_at_300_K_per_cm3": 2.7e+20, "valence_top_at": "Γ", "distance_to_the_next_valence_band_eV": 0.08}, "structure": {"cell": {"a": 5.571, "c": 7.455}, "sites": [["Tl", "1a", 0, 0, 0], ["Sc", "1b", 0, 0, 0.5], ["Cr", "2d", "1/3", "2/3", 0.2587], ["O", "2d", "1/3", "2/3", 0.0445], ["O", "6i", 0.1712, 0.8288, 0.33]], "relaxed_in": "r²SCAN", "starting_structure": "a calculated one, made by putting other elements into a structure from the Materials Project or the Crystallography Open Database and relaxing it with the learned potential PET-OMat"}, "ground_state": {"method": "r²SCAN", "program": "dft", "energy_above_hull_meV_per_atom": 0, "magnetic_order": "none"}, "notes_on_the_results": {"notes": ["Two bands meet at the conduction bottom, to within 5 meV.", "The valence band comes within 0.02 eV of its top at A too.", "HSE06 puts the valence top at H, so the holes' masses may differ from these."]}, "run_times": {"this_property": ["r²SCAN single point with band energies, 2 runs (12 atoms, 48 k-points): 9 s (bands at 1 k-point) and 10 s (bands at 38 k-points) on 4 vCPUs (Intel Xeon).", "r²SCAN single point with band energies, 4 runs (12 atoms, 48 k-points): from 5 s (bands at 201 k-points) to 11 s (bands at 320 k-points) on 16 vCPUs, summing to 32 s.", "BoltzTraP2, band interpolation and Boltzmann transport (12 atoms, 10 bands, 430 irreducible k-points): 10 s on 4 vCPUs (AMD EPYC).", "Together these used 10 vCPU-minutes."]}}